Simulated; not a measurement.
{"material": "amorphous SiO₂/largely crystalline HfO₂ with an oxide layer of Ba, at 10.9×10¹⁴ cations/cm²", "family": "thinner and thicker dipole layers between amorphous silica and largely crystalline hafnia", "design": {"dopant": "Ba", "codopant": null, "share": 50, "cations": 12}, "added_cations_1e14_per_cm2": {"Ba": 10.88}, "method": "Learned potentials made this structure. NEP89 quenched the two films, and PET-MAD relaxed them, and then, with every mass set to 25 u, melted the middle of the stack at 5000 K, held it at 3200 K for 4.5 ps, cooled it to 1400 K in 9 ps and then to 100 K, and relaxed it. r²SCAN at 500 eV (PAW, Γ point, dipole correction) then relaxed it for up to 12 steps, towards 0.12 eV/Å. Atoms tagged 0 stayed where the potentials put them, and those tagged 2 moved as one body. The undoped stacks' and crystalline oxides' values were calculated beforehand in the DFT code, with the same PAW files. A threshold shift is the vacuum step of a blank, which is the same stack with a layer of HfO₂, less this stack's. The blank's layer has as many cations as this one. What HSE06 adds to the blank is taken from a blank with eight. No cell was tested for whether bonds still join the silica to the hafnia.", "check_against_measurements": "At this dose the method failed its check. With La, Al and Y, mean shifts from the blank were 0.37 V off, where predicting no shift gives 0.29, though the three came out in the measured order. From the stack with no layer, which wasn't the check's zero, they were 0.20 V off. The measured values were interpolated or scaled from other doses, and the other elements and quantities are unchecked at this one. No measured shift was compared for Ba.", "limits": "There is no silicon channel, gate metal or fixed charge, and the layer was put at the interface by hand. The potentials have no explicit long-range electrostatics. PET-MAD's energies favour large dipoles more than r²SCAN's do, so it probably exaggerates differences between layers. The slab's free faces can set its gap. The melt's height is fixed by an assumed volume for each oxide, which the added thickness mostly repeats.", "note": "This is one small glass. Its step scatters from glass to glass by 0.6 to 1.2 V, depending on the layer, so only the mean of many is a prediction. A state's shares are as the DFT code divides it among the atoms, and another division would give other shares.", "zero_of_the_shifts": "The blank only adds HfO₂ to HfO₂, which should shift nothing, yet its vacuum step lies 0.41 ± 0.05 V from that of the stack with no layer, for an unknown cause. So the zero of these shifts is unsure by about that much, and those from the blank were mostly more negative than the measured ones.", "threshold_shift_of_all_cells_V": {"mean": -1.905, "standard_error": 0.092, "cells": 128, "mean_from_the_stack_with_no_layer": -1.495}, "r2SCAN": {"vacuum_step_hafnia_less_silica_eV": -0.019, "slab_gap_eV": 3.527, "highest_filled_state_shares": {"O": 0.88, "Si": 0.0, "Hf": 0.01, "Ba": 0.11}, "lowest_empty_state_shares": {"O": 0.65, "Si": 0.22, "Hf": 0.01, "Ba": 0.12}, "threshold_shift_V": -1.434, "largest_force_left_eV_per_angstrom": 0.117, "dopants": {"Ba": {"effective_coordination_number": 5.28, "oxygen_bond_angstrom": 2.669, "share_of_its_oxygens_on_Si": 0.6, "share_of_its_oxygens_on_Hf": 0.4}}, "Si_O_Si_bridges": 43, "oxygens_on_one_Si": 11, "O_O_bonds": 0}, "structure_from_the_learned_potentials": {"cell_angstrom": [10.5, 10.5, 31.0], "elements": "O Si O Si O O Si Si O Si O Si O O O O Si O O O O Si Si O O O Si O O O O O Si O O O O Si O O O O Si O O Si Si Si O O O Si O O Si O O O O O O Si Si O O O O O Si Si Si Si O O O O O Hf O Hf O Hf O O O O Hf O O O Hf O O O Hf Hf O O O O O Hf O O O Hf O O O O O Hf Hf Hf Hf Hf Hf O O Hf O O O O Hf Hf O Hf O O Hf O Hf O O O O Hf Hf Hf O O O O Ba O O Ba O Ba Ba O O O Ba Ba Ba O Ba Ba Ba Ba O O O O O Ba", "tags": "110001111000001110101000011001101010100010010100000011001001111111111100121211121111221212211211111221221222122112122122212212122222111122121211111111111111111111111111", "positions_angstrom": [[1.262, 7.889, 12.266], [5.401, 1.24, 10.154], [5.775, 4.204, 5.397], [0.482, 7.724, 6.04], [7.397, 4.171, 7.407], [2.57, 3.632, 9.782], [7.403, 10.474, 11.689], [6.075, 6.069, 14.804], [3.999, 1.916, 10.739], [7.151, 4.893, 5.96], [1.87, 5.605, 8.276], [2.647, 4.184, 8.286], [4.549, 8.046, 6.298], [10.038, 4.964, 7.272], [6.509, 2.198, 9.4], [3.518, 5.747, 11.918], [6.497, 6.526, 9.652], [0.224, 9.252, 5.496], [7.215, 5.2, 10.238], [6.677, 8.81, 7.411], [4.785, 10.427, 9.332], [1.114, 0.074, 5.949], [10.056, 5.0, 5.641], [2.691, 8.866, 8.201], [0.391, 0.531, 7.317], [1.193, 1.987, 11.111], [2.448, 2.04, 10.149], [0.072, 7.45, 7.616], [1.223, 1.496, 5.167], [10.353, 6.103, 9.808], [8.84, 5.703, 12.435], [8.544, 4.627, 5.136], [3.196, 9.984, 9.305], [0.797, 4.043, 5.16], [9.273, 3.499, 10.813], [3.434, 2.932, 5.452], [7.254, 9.906, 10.11], [5.918, 7.465, 6.929], [4.088, 4.281, 7.551], [10.306, 6.548, 5.158], [5.71, 6.331, 13.22], [8.363, 1.619, 7.502], [0.286, 5.98, 8.296], [6.048, 0.933, 11.627], [2.669, 10.062, 6.002], [4.636, 6.858, 12.114], [9.507, 0.617, 8.124], [7.537, 9.067, 8.757], [5.611, 6.534, 8.222], [2.092, 7.518, 5.988], [8.942, 9.605, 8.229], [4.738, 3.371, 6.354], [8.836, 0.736, 11.727], [9.889, 1.163, 9.606], [7.131, 2.637, 7.892], [1.788, 3.089, 7.414], [7.628, 5.536, 14.819], [5.706, 2.26, 7.125], [6.842, 6.506, 5.992], [3.998, 8.276, 12.616], [7.744, 7.565, 9.37], [9.943, 2.003, 11.295], [9.068, 6.025, 14.136], [5.483, 7.15, 10.743], [3.695, 2.358, 14.652], [2.632, 9.437, 10.713], [2.31, 10.11, 13.344], [2.429, 0.891, 9.009], [2.498, 8.908, 12.318], [8.115, 4.511, 11.468], [1.808, 2.898, 5.776], [3.081, 8.616, 6.636], [10.484, 8.374, 20.971], [2.058, 8.972, 25.86], [9.036, 0.38, 22.112], [5.558, 8.97, 25.856], [3.994, 5.255, 19.997], [0.483, 6.583, 21.712], [0.413, 0.272, 20.031], [3.809, 2.572, 25.422], [7.456, 2.957, 20.332], [3.826, 1.367, 21.58], [7.313, 0.313, 20.005], [5.79, 7.356, 15.695], [3.811, 4.042, 24.031], [7.31, 4.041, 24.04], [5.506, 3.815, 20.062], [2.067, 6.529, 25.804], [2.343, 7.676, 21.437], [0.308, 4.045, 24.043], [7.307, 2.568, 25.426], [5.222, 7.637, 21.131], [10.197, 2.339, 12.921], [9.057, 6.528, 25.811], [3.782, 6.283, 21.705], [0.472, 1.418, 21.76], [5.67, 0.077, 22.125], [7.63, 8.415, 20.979], [2.164, 2.467, 21.637], [2.062, 3.72, 25.852], [7.312, 1.316, 23.84], [5.749, 9.376, 20.246], [3.816, 6.57, 23.846], [0.3, 1.319, 23.845], [5.493, 2.612, 21.897], [5.561, 5.159, 24.328], [0.306, 9.29, 24.046], [7.311, 6.568, 23.849], [7.187, 5.524, 20.045], [3.807, 9.29, 24.039], [9.056, 3.719, 25.86], [8.984, 4.411, 20.098], [4.65, 3.14, 16.355], [3.809, 7.821, 25.432], [1.931, 9.263, 20.268], [0.308, 7.824, 25.439], [9.058, 5.16, 24.336], [2.038, 10.49, 22.203], [5.559, 1.276, 25.792], [7.308, 7.82, 25.436], [3.807, 1.315, 23.84], [9.381, 4.033, 18.251], [7.31, 9.288, 24.042], [5.56, 6.526, 25.805], [9.097, 9.596, 20.191], [0.306, 2.572, 25.43], [3.802, 10.154, 20.268], [5.559, 10.404, 24.323], [0.31, 6.571, 23.854], [9.056, 8.971, 25.864], [2.056, 10.407, 24.329], [5.556, 3.718, 25.852], [7.108, 6.621, 21.676], [5.782, 8.88, 18.382], [2.022, 5.303, 22.23], [9.021, 5.703, 22.095], [2.056, 1.28, 25.796], [9.056, 10.408, 24.33], [7.179, 1.479, 21.724], [2.061, 5.161, 24.33], [4.137, 2.366, 19.833], [9.054, 1.277, 25.803], [5.741, 3.709, 18.067], [5.574, 5.326, 22.236], [1.882, 3.642, 19.38], [7.307, 9.616, 13.005], [2.041, 8.211, 18.616], [7.482, 9.184, 16.406], [10.215, 4.969, 14.563], [8.188, 2.81, 14.518], [4.7, 3.646, 12.716], [5.978, 1.583, 16.051], [5.208, 4.76, 15.26], [9.316, 7.529, 14.633], [0.998, 5.145, 11.913], [4.758, 0.06, 14.211], [10.097, 9.945, 13.906], [7.139, 3.639, 12.362], [10.404, 8.571, 10.256], [1.165, 2.709, 15.228], [4.343, 6.912, 17.885], [10.467, 6.921, 17.69], [10.028, 2.984, 21.03], [9.375, 0.941, 15.751], [0.164, 5.699, 19.98], [9.082, 8.943, 18.36], [2.841, 3.537, 17.031], [7.888, 1.94, 17.873]]}, "structure_after_r2SCAN": {"cell_angstrom": [10.5, 10.5, 31.0], "elements": "O Si O Si O O Si Si O Si O Si O O O O Si O O O O Si Si O O O Si O O O O O Si O O O O Si O O O O Si O O Si Si Si O O O Si O O Si O O O O O O Si Si O O O O O Si Si Si Si O O O O O Hf O Hf O Hf O O O O Hf O O O Hf O O O Hf Hf O O O O O Hf O O O Hf O O O O O Hf Hf Hf Hf Hf Hf O O Hf O O O O Hf Hf O Hf O O Hf O Hf O O O O Hf Hf Hf O O O O Ba O O Ba O Ba Ba O O O Ba Ba Ba O Ba Ba Ba Ba O O O O O Ba", "tags": "110001111000001110101000011001101010100010010100000011001001111111111100121211121111221212211211111221221222122112122122212212122222111122121211111111111111111111111111", "positions_angstrom": [[1.304, 7.731, 12.185], [5.425, 1.176, 10.125], [5.775, 4.204, 5.397], [0.482, 7.724, 6.04], [7.397, 4.171, 7.407], [2.582, 3.588, 9.761], [7.426, 10.457, 11.666], [6.145, 5.831, 14.64], [4.017, 1.853, 10.679], [7.151, 4.893, 5.96], [1.87, 5.605, 8.276], [2.647, 4.184, 8.286], [4.549, 8.046, 6.298], [10.038, 4.964, 7.272], [6.516, 2.176, 9.39], [3.556, 5.514, 11.818], [6.505, 6.496, 9.641], [0.224, 9.252, 5.496], [7.23, 5.167, 10.209], [6.677, 8.81, 7.411], [4.804, 10.372, 9.305], [1.114, 0.074, 5.949], [10.056, 5.0, 5.641], [2.691, 8.866, 8.201], [0.391, 0.531, 7.317], [1.207, 1.922, 11.071], [2.464, 1.995, 10.118], [0.072, 7.45, 7.616], [1.223, 1.496, 5.167], [10.332, 6.07, 9.798], [8.904, 5.653, 12.348], [8.544, 4.627, 5.136], [3.208, 9.943, 9.318], [0.797, 4.043, 5.16], [9.276, 3.465, 10.694], [3.434, 2.932, 5.452], [7.25, 9.944, 10.073], [5.918, 7.465, 6.929], [4.088, 4.281, 7.551], [10.306, 6.548, 5.158], [5.759, 6.057, 13.068], [8.363, 1.619, 7.502], [0.286, 5.98, 8.296], [6.055, 0.895, 11.616], [2.669, 10.062, 6.002], [4.636, 6.65, 12.045], [9.507, 0.617, 8.124], [7.537, 9.067, 8.757], [5.611, 6.534, 8.222], [2.092, 7.518, 5.988], [8.942, 9.605, 8.229], [4.738, 3.371, 6.354], [8.844, 0.738, 11.733], [9.881, 1.148, 9.603], [7.131, 2.637, 7.892], [1.788, 3.089, 7.414], [7.753, 5.537, 14.747], [5.706, 2.26, 7.125], [6.842, 6.506, 5.992], [3.989, 8.038, 12.609], [7.731, 7.568, 9.382], [9.944, 1.995, 11.246], [9.171, 5.997, 14.012], [5.46, 7.087, 10.708], [3.83, 2.035, 14.601], [2.693, 9.372, 10.725], [2.353, 9.926, 13.339], [2.439, 0.84, 8.989], [2.534, 8.749, 12.288], [8.15, 4.457, 11.418], [1.808, 2.898, 5.776], [3.081, 8.616, 6.636], [10.779, 7.689, 20.64], [2.36, 8.238, 25.562], [9.336, -0.313, 21.807], [5.86, 8.236, 25.558], [4.287, 4.583, 19.765], [0.785, 5.908, 21.416], [0.709, -0.399, 19.729], [4.111, 1.838, 25.125], [7.77, 2.306, 20.123], [4.128, 0.656, 21.29], [7.582, -0.367, 19.721], [5.665, 7.083, 15.482], [4.113, 3.308, 23.734], [7.612, 3.307, 23.743], [5.814, 3.182, 19.903], [2.369, 5.795, 25.507], [2.643, 6.964, 21.058], [0.61, 3.311, 23.746], [7.609, 1.834, 25.129], [5.544, 6.957, 20.959], [10.217, 2.428, 12.834], [9.359, 5.794, 25.514], [4.078, 5.615, 21.448], [0.767, 0.728, 21.466], [5.964, -0.633, 21.851], [7.949, 7.719, 20.684], [2.473, 1.752, 21.402], [2.364, 2.987, 25.554], [7.614, 0.582, 23.543], [6.049, 8.663, 20.016], [4.118, 5.836, 23.548], [0.602, 0.585, 23.548], [5.783, 1.893, 21.65], [5.863, 4.425, 24.031], [0.608, 8.556, 23.749], [7.613, 5.834, 23.552], [7.503, 4.865, 19.767], [4.108, 8.556, 23.742], [9.358, 2.985, 25.562], [9.291, 3.759, 19.804], [4.9, 2.799, 16.224], [4.111, 7.087, 25.135], [2.207, 8.603, 19.965], [0.61, 7.09, 25.142], [9.36, 4.426, 24.038], [2.315, 9.765, 21.901], [5.861, 0.542, 25.494], [7.61, 7.086, 25.139], [4.109, 0.581, 23.543], [9.606, 3.454, 17.92], [7.612, 8.554, 23.744], [5.861, 5.792, 25.508], [9.388, 8.934, 19.902], [0.608, 1.838, 25.132], [4.102, 9.458, 19.984], [5.861, 9.67, 24.025], [0.612, 5.837, 23.557], [9.358, 8.237, 25.566], [2.358, 9.673, 24.031], [5.857, 2.984, 25.555], [7.417, 5.934, 21.4], [6.027, 8.126, 18.176], [2.314, 4.613, 21.928], [9.334, 4.99, 21.796], [2.358, 0.546, 25.499], [9.358, 9.674, 24.032], [7.472, 0.776, 21.449], [2.363, 4.427, 24.032], [4.457, 1.708, 19.566], [9.356, 0.543, 25.506], [6.041, 3.182, 17.884], [5.886, 4.581, 21.915], [2.195, 3.038, 19.23], [7.34, 9.493, 12.899], [2.278, 7.615, 18.275], [7.581, 8.61, 16.25], [10.332, 4.99, 14.505], [8.316, 2.791, 14.556], [4.78, 3.411, 12.685], [6.238, 1.249, 15.788], [5.497, 4.407, 15.12], [9.4, 7.513, 14.446], [1.033, 4.995, 11.884], [4.869, -0.282, 14.204], [10.214, 9.898, 13.852], [7.234, 3.569, 12.354], [10.298, 8.48, 10.374], [1.312, 2.569, 15.208], [4.437, 6.221, 17.668], [10.708, 6.319, 17.384], [10.372, 2.288, 20.653], [9.781, 0.944, 15.626], [0.463, 5.04, 19.678], [9.333, 8.363, 18.044], [3.147, 3.499, 16.878], [8.142, 1.323, 17.656]]}, "run_times": ["melt and quench of 2 cells with the learned potential PET-MAD, 64 runs (168 atoms): 2,013 to 5,289 s each on 4 vCPUs (AMD EPYC, Intel Xeon).", "r²SCAN relaxation, 127 runs (168 atoms): 137 to 1,746 s each on 16 vCPUs (AMD EPYC, Intel Xeon).", "HSE06 single point, 4 runs (168 atoms): 495 to 1,125 s each on 16 vCPUs (AMD EPYC, Intel Xeon).", "r²SCAN relaxation (168 atoms): 643 s on 16 vCPUs (AMD EPYC)."]}